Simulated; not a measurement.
{"film": "amorphous In–Zn oxide (In:Zn = 1:3)", "defect": "one H in an oxygen vacancy", "method": "Plane-wave PAW DFT in VASP 6.6.1, with the potentials In_d, Ga_d_GW, Zn, O and H, at 450 eV, in a periodic amorphous cell of about 72 metal atoms, made self-consistent at the one k-point (¼, ¼, ¼). Each run begins with a rough one in PBEsol, which in a charged cell gives a BRMIX warning, as it starts from neutral atoms. Every run is a single point at a structure that r²SCAN relaxed in our DFT code, in a cell that a learned potential had quenched. A defect's structure is a minimum from a search about one site. It needn't be the lowest there, nor its charge the stable one. The cell has one defect for about 100 O, and a uniform background cancels any charge. Its O are matched to the perfect film's by the least movement, which also names any vacant site, and a distance from the defect is from the nearest of that site and its H. r²SCAN and LAK are meta-GGAs, and HSE06 is a screened hybrid. A shift is a core electron's binding energy, as XPS sees it, less its element's mean in the perfect cell. An initial-state shift has no hole, and is that of the depth of r²SCAN's 1s level, for the metals too. A shift with the hole comes from the cost in total energy of taking an electron from one atom's O 1s, In 3d, Ga 2p or Zn 2p shell and out of the cell, while the valence electrons relax, without spin, and the atoms and the other core electrons are held. That cost less the 1s level's depth is set against its mean over eight O, or two atoms of that metal, drawn at random from the perfect cell, and the difference is added to the initial-state shift. A defect's cell is aligned with the perfect one on the levels of the half of the atoms that lie furthest from the defect. The atoms described are any hydroxyl's O, the nearest metal to any H on metal and, where electrons are trapped, the nearby metal or pair of metals whose spheres gain most s electrons in r²SCAN. Beside an H, those must also match the metals that hold the electrons in our DFT code. If that leaves no O or no metal, the most changed one is added, which is that within 4 Å whose 1s level the defect moves most, up or down. In, Ga and Zn count as bonded to O within 2.65, 2.35 and 2.5 Å, and to H within 2.45, 2.2 and 2.25, and H to O within 1.3.", "film's_making": "The film is modelled by 7 cubic, periodic and stoichiometric cells of 153 atoms, with no surface and no hydrogen of their own. A learned potential cooled each from a melt, at 30 K/ps from 1,900 to 700 K, at no pressure. Most compositions were cooled more slowly, but those like this one then tend to crystallise. 3 more of this film's cells were dropped for beginning to crystallise. r²SCAN relaxed the cells to zero pressure, though a cube keeps a shear stress of about 1 GPa, and aged them: it put a vacancy (neutral, and +2) or a proton at each O, or a hydride beside each metal atom, relaxed, undid that and relaxed again, and kept any form that was over 0.04 eV lower with no O–O or metal–metal bond. A wider search can still find lower ones. A sputtered or ALD film isn't made so, and its structure may differ.", "known_errors": "An initial-state shift can have the wrong sign beside a defect: in our first 450 or so defects, r²SCAN's hole added 0.4 to 1.0 eV at a hydroxyl, and took 0.3 to 1.0 eV from a metal with trapped electrons, 0.2 ± 0.1 from a hydride's metal and 0.1 ± 0.2 from an O beside a vacancy. Beside a charged defect that was alone, with no free carriers, the shifts would be roughly 0.2 eV higher for each positive charge and lower for each negative one, which can be 100% of them, and that isn't added. The few drawn atoms leave the zero of the shifts with a hole unsure by about 0.04 eV, or 8% of a shift of 0.5 eV. In five defects' cells, a cutoff of 600 eV or four k-points moved r²SCAN's shifts by at most 0.01 eV, or 2% of their mean size. Between gases, such shifts were within about 5% of those of PySCF with all electrons, though each metal had only two or three gases. No larger cell was tried, and no second code has repeated a film.", "lab_check": "Against hydroxyls' measured O 1s shifts in eight crystalline hydroxides and oxyhydroxides, r²SCAN's were 14% (0.16 eV) off on average, mostly too small, which passes our bar of 25%. LAK's and HSE06's were 12% off. In amorphous InGaZnO₄, ZnGa₂O₄ and ZnAl₂O₄, seven separations of O 1s from a metal's line, less the same in that metal's own oxide, were 92% (0.23 eV) off in r²SCAN, which misses that bar, though the sources themselves scatter by 0.1 to 0.3 eV. The shifts of metal–metal bonds in GaSe and InSe had the right sign and were 33% too small, but are too few for a test. No shift at a vacancy or a hydride was checked.", "series": "XPS shifts: single H atoms in oxygen vacancies in amorphous In–Zn oxide (In:Zn = 1:3)", "cell": {"name": "cell 3, site 128, from a later search", "atoms_with_no_defect": "In18 Zn54 O81", "side_Å": 12.39, "film's_density_g/cm³": 6.03}, "charge": "−1", "hydrogen_is": "H on metal", "metals_about_the_vacant_site_in_the_perfect_film": "InZn3", "atoms_within_4_Å_of_the_defect_or_described_below,_by_their_numbers_in_this_cell,_xyz_in_Å": "the vacant site: 1.41 1.09 0.40; H 152: 0.00 0.00 0.00; In 5: 0.88 1.52 -0.97; Zn 64: 0.40 -0.59 1.50; Zn 65: 1.99 2.65 1.19; Zn 44: 3.21 0.60 0.09; O 90: 0.22 -2.41 0.72; O 140: -1.06 2.30 -0.38; O 81: 1.35 -0.20 -2.20; O 135: -1.34 0.04 2.23; In 15: 1.30 -2.15 -1.20; O 117: 0.53 2.73 2.63; In 7: -1.73 -2.38 -0.03; O 76: -0.75 -2.04 -2.02; Zn 28: -2.62 1.19 -0.80; O 73: 1.98 -0.92 2.55; O 111: -2.97 -0.78 -0.39; In 11: -1.36 2.18 1.77; O 113: 3.10 -1.46 -0.26; Zn 69: -0.36 -0.40 -3.21; O 125: 1.40 3.06 -2.34; O 142: 4.51 0.14 1.51; O 149: 4.11 0.83 -1.68; O 98: 3.71 3.25 1.93; O 109: 1.61 4.62 0.64; Zn 29: -3.18 -0.52 1.58; O 100: -0.94 1.35 -3.51; O 151: -3.37 1.79 1.03; Zn 71: 2.92 0.42 -3.22", "about_this_form": ["In r²SCAN this form's highest filled level lies over the conduction edge or within 0.3 eV of it, so in a larger cell the band may take its electrons.", "Its H is bonded as at charge +1, and metals nearby trap the two further electrons. Except in Ga-rich films with no In, such forms nearly always lie over their site's form at +1 in HSE06, even with the Fermi level at the conduction edge."], "atoms": [{"line": "O 1s of atom 100", "is": "the most changed O within 4 Å", "neighbours_(and_how_many_O_each_metal_has)": "Zn at 1.87 Å (4 O), Zn at 1.92 Å (4 O), Zn at 1.96 Å (4 O)", "from_the_defect_Å": 3.88, "in_the_perfect_film": "Zn at 1.92 Å (4 O), Zn at 2.02 Å (5 O), Zn at 2.06 Å (4 O), In at 2.24 Å (5 O)", "moved_from_there_Å": 0.23, "initial-state_shift_in_r²SCAN_eV": -0.78, "of_which_the_change_from_the_perfect_film_eV": -0.76, "shift_with_the_hole_eV": {"r²SCAN": -0.75, "LAK": -0.76, "HSE06": -0.84}}, {"line": "Zn 2p of atom 64", "is": "the nearest metal to an H on metal", "neighbours": "O at 1.93, 1.99 and 1.99 Å; H at 1.66 Å; nearest metal Zn at 2.82 Å", "from_the_defect_Å": 1.66, "in_the_perfect_film": "O at 1.93, 1.99, 1.99 and 2.03 Å; nearest metal Zn at 2.89 Å", "moved_from_there_Å": 0.29, "initial-state_shift_in_r²SCAN_eV": 0.52, "of_which_the_change_from_the_perfect_film_eV": 0.42, "shift_with_the_hole_eV": {"r²SCAN": 0.09, "LAK": 0.03, "HSE06": 0.07}}, {"line": "In 3d of atom 5", "is": "a metal with a share of the trapped electrons", "neighbours": "O at 2.12, 2.16 and 2.18 Å; H at 2.01 Å; nearest metal Zn at 2.68 Å", "from_the_defect_Å": 1.53, "in_the_perfect_film": "O at 2.03, 2.10, 2.14, 2.19 and 2.24 Å; nearest metal Zn at 2.90 Å", "moved_from_there_Å": 0.68, "s_electrons_gained_in_r²SCAN": 0.07, "initial-state_shift_in_r²SCAN_eV": 0.35, "of_which_the_change_from_the_perfect_film_eV": 0.36, "shift_with_the_hole_eV": {"r²SCAN": -0.13, "LAK": -0.17, "HSE06": -0.15}}, {"line": "Zn 2p of atom 65", "is": "a metal with a share of the trapped electrons", "neighbours": "O at 1.96, 2.06 and 2.08 Å; nearest metal Zn at 2.62 Å", "from_the_defect_Å": 1.84, "in_the_perfect_film": "O at 1.94, 1.95, 2.00 and 2.02 Å; nearest metal Zn at 2.86 Å", "moved_from_there_Å": 0.28, "s_electrons_gained_in_r²SCAN": 0.07, "initial-state_shift_in_r²SCAN_eV": 0.83, "of_which_the_change_from_the_perfect_film_eV": 0.75, "shift_with_the_hole_eV": {"r²SCAN": 0.15, "LAK": 0.09, "HSE06": 0.12}}], "other_atoms_within_4_Å": {"columns": "the atom (and its neighbours), its distance from the defect in Å, its initial-state shift in r²SCAN, and the change in that from the perfect film, in eV", "rows": ["Zn 44 (3 O, was 4 O) 1.89 0.76 0.82", "O 90 (In2Zn2) 2.53 0.11 -0.21", "O 140 (In2Zn2) 2.56 0.29 -0.08", "O 81 (In2Zn2) 2.59 -0.12 -0.15", "O 135 (InZn3) 2.60 0.12 -0.18", "In 15 (6 O) 2.78 0.02 0.15", "O 117 (In2Zn2) 2.90 0.15 -0.03", "In 7 (5 O) 2.94 0.27 -0.03", "O 76 (In2Zn2) 2.97 0.41 -0.04", "Zn 28 (4 O) 2.99 0.10 -0.03", "O 73 (InZn3) 3.00 0.01 0.15", "O 111 (In2Zn2) 3.09 0.10 -0.06", "In 11 (6 O) 3.13 -0.02 0.01", "O 113 (In2Zn2) 3.14 -0.01 0.12", "Zn 69 (4 O) 3.25 -0.14 -0.32", "O 125 (InZn3) 3.38 -0.23 0.18", "O 142 (InZn3) 3.42 -0.11 0.04", "O 149 (Zn4) 3.42 -0.22 -0.06", "O 98 (Zn4) 3.51 -0.07 -0.07", "O 109 (InZn3) 3.54 -0.16 -0.08", "Zn 29 (5 O) 3.58 0.11 -0.22", "O 151 (InZn4) 3.95 -0.17 -0.10", "Zn 71 (4 O) 3.99 0.05 -0.12"]}, "initial-state_shifts_in_r²SCAN_of_the_cell's_80_O": {"mean_change_from_the_perfect_film_of_the_16_within_4_Å_eV": -0.08, "greatest_eV": {"here": 0.55, "at_the_same_sites_in_the_perfect_film": 0.59}, "number_over_+0.8_eV": {"here": 0, "at_the_same_sites_in_the_perfect_film": 0}}, "rough_addition_to_the_shifts_beside_the_defect_if_it_were_alone,_with_no_background_or_free_carriers,_as_a_point_charge_in_the_film's_calculated_static_permittivity_eV": -0.2, "mean_seconds_for_one_hole_on_16_vCPUs,_with_the_last_two_starting_from_r²SCAN's_orbitals": {"the start in PBEsol": 174, "r²SCAN": 267, "LAK": 458, "HSE06": 1810}, "run_times": ["r²SCAN ground state, with core levels and field gradients, in VASP, 2 runs (153 atoms): 362 to 547 s each on 16 vCPUs (AMD EPYC, Intel Xeon).", "single points with a core hole in r²SCAN, then LAK, then HSE06, in VASP, 4 runs (153 atoms): 2,337 to 3,024 s each on 16 vCPUs (AMD EPYC, Intel Xeon).", "LAK ground state, with core levels and field gradients, in VASP (153 atoms): 495 s on 16 vCPUs (AMD EPYC).", "HSE06 ground state, with core levels and field gradients, in VASP (153 atoms): 2,763 s on 16 vCPUs (AMD EPYC)."]}